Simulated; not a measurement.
{"formula": "P2Te2O9", "space_group": "Cc", "property": "point defect", "of": {"defect": "Ce on Te's site", "site": ["Te", "4a", 0.256, 0.2104, 0.2947]}, "method": {"name": "r²SCAN supercell at one k-point, searched from several starting structures in PBEsol, corrected for its size, and set against HSE06's band edges", "program": "VASP 6.6.1, with our DFT code for the band edges and the permittivity, and pydefect 0.10.1 for the correction", "known_error": "Levels of a 4f shell weren't checked against measurement, but in r²SCAN Eu's lay 1.1 and 2.9 eV nearer the valence band, in two crystals, than an empirical model of spectra puts them; formation energies were 0.5 eV off for Schottky and Frenkel pairs, nearly all in halides, and a like calculation of neutral oxygen vacancies was 0.8 eV off."}, "notes": ["The band edges are HSE06's, by our DFT code, 5.1 eV apart. Aligned by the mean electrostatic potential, HSE06's valence-band top lies 0.60 eV below r²SCAN's, and its conduction-band bottom 0.32 eV above r²SCAN's, whose gap is 4.15 eV with the supercell's settings. These values leave out spin–orbit coupling, which narrows the ground state's gap by 0.14 eV. Unless it is said below, a deep level stays put while those edges move, so its depth changes by that edge's shift.", "Each charge's spin was chosen at a k-point that splits degenerate levels, and in PBEsol unless another came close there, so a higher one may be the true one. An electron that might trap itself beside it wasn't sought. Only the nearest neighbours are listed, so longer bonds may be left out.", "The remaining notes are on the crystal's structure and ground state.", "The gap in r²SCAN is typically 20 to 30% too narrow, by our tests.", "With spin–orbit coupling a gap in r²SCAN is usually too narrow, so it needn't be nearer the real one than the gap without."], "caution": "Some of these results are doubtful; see the notes after them.", "structure": {"cell": {"a": 5.373, "b": 13.675, "c": 9.606, "beta": 103.4}, "sites": [["P", "4a", 0, 0.0971, 0], ["P", "4a", 0.0588, 0.1832, 0.5913], ["Te", "4a", 0.0252, 0.4697, 0.0574], ["Te", "4a", 0.256, 0.2104, 0.2947], ["O", "4a", 0.0051, 0.2039, 0.9519], ["O", "4a", 0.0103, 0.1909, 0.4268], ["O", "4a", 0.0411, 0.2831, 0.6618], ["O", "4a", 0.0736, 0.0934, 0.1651], ["O", "4a", 0.1932, 0.0352, 0.9415], ["O", "4a", 0.2297, 0.4455, 0.4416], ["O", "4a", 0.3296, 0.1407, 0.6469], ["O", "4a", 0.3566, 0.3842, 0.1314], ["O", "4a", 0.4754, 0.1082, 0.3872]], "relaxed_in": "r²SCAN", "starting_structure": "a measured one from the Crystallography Open Database"}, "values": {"stable_charges": null, "transition_levels": null, "formation_energy_with_fermi_level_at_valence_band_top_eV": null, "formation_energy_with_fermi_level_in_mid_gap_eV": null}, "ground_state": {"method": "r²SCAN", "program": "our DFT code", "energy_above_hull_meV_per_atom": 0, "magnetic_order": "none"}, "notes_on_the_results": {"notes": ["Charges from +2 to −4 were calculated, in a supercell of 78 atoms whose images lie 10.6 Å apart. There, at one mean-value k-point, away from Γ, VASP relaxed 24 defect structures with PBEsol, and then, with r²SCAN, the best at each charge that the defect held. A relaxation stops, often at its first step in the second functional, once it is predicted to gain under 4 meV more in the first or 8 meV in the second, and that gain is counted. One that runs out of steps may have up to 50 meV left. The size correction (after Kumagai and Oba) uses a static permittivity of 12.9 to 19.0 by axis. Of two sites it is on the one that is lowest at a charge of 0, by 0.28 eV in PBEsol. Its other charges were started only there, and on another site its levels may differ.", "The defect's levels aren't settled, since at a charge of −2, −3 and −4 a run didn't finish or didn't settle.", "The study goes on without counting those runs of the defect, so none of the numbers below is settled. That leaves no calculated state at a charge of −3 and −4, though one there may be stable. It may lie far lower, so any formation energy below may be far too high, and any charge beyond those that were calculated is a guess. As the Fermi level rises through the gap, the defect's charge goes from +1 to 0, then −1, then −2. (+1/0) lies 0.64 eV above the valence-band top and 4.43 eV below the conduction-band bottom: its hole traps itself on a single O (one with 1 Ce and 1 Te neighbours). That comes from the closed shell's own orbital, counted from the band edge, which avoids the self-interaction that spreads such a carrier. This level moves with that edge, so HSE06's shift is no part of its depth. This study doesn't try the perfect crystal, which may trap a hole as deeply by itself. (0/−1) lies 2.91 eV above the valence-band top and 2.16 eV below the conduction-band bottom. (−1/−2) lies 4.52 eV above the valence-band top and 0.55 eV below the conduction-band bottom.", "At a charge of 0, it has 5 O at 2.14 to 2.34 Å, where Te had 5 O at 1.91 to 2.21 Å, and lies 0.3 Å off the site. At a charge of −1, with one unpaired electron and 97% of the atoms' spin on one Ce, it has 7 O at 2.26 to 2.75 Å, where Te had 5 O at 1.91 to 2.21 Å, and lies 0.3 Å off the site. At a charge of −2, with two unpaired electrons and 82% of the atoms' spin on one Ce and one Te, it has 7 O at 2.29 to 2.68 Å, where Te had 5 O at 1.91 to 2.21 Å, and lies 0.4 Å off the site. At a charge of +1 the defect has the trapped hole. 77% of its orbital is on one O. The O's bond to Te, of 1.84 Å, lengthens by 0.07 Å, and its bond to Ce, of 2.14 Å, lengthens by 0.36 Å. The O moves 0.18 Å relative to those neighbours.", "Formation energy, not settled: 0.70 eV with the Fermi level in mid-gap (0.05 eV at the valence-band top and −2.02 eV at the conduction-band bottom), under the conditions of growth that favour the defect most, with chemical potentials, counted from the elements at 0 K, of −9.69 eV for Ce and −1.05 eV for Te, in equilibrium with O₂ gas at 1000 K and 1 bar and solid CePO₄ from the Materials Project. Where the energy is below zero, the defect would form until it had moved the Fermi level.", "At a charge of −1 the defect can capture a hole from the valence-band top, which frees 2.91 eV. Its luminescence isn't settled, since its levels aren't, so these numbers are only for information. The atoms then move, by 2.4 amu^½ Å in mass-weighted distance, and give 0.89 eV to phonons, so the emission peaks at 2.01 eV. Of that relaxation, 0.40 eV is the correction for the cell's size, mostly for the ions' polarisation beyond it. The motion and its forces are only those within the cell. By the forces that set off that motion, the phonons' mean energy is 80 meV, and so the Huang–Rhys factor is 11. That makes the band 0.63 eV wide at half its height in the cold, and 0.66 eV at 300 K. The two states' parabolas cross 1.1 eV up, which is the classical barrier to capture without light. Any error in HSE06's gap passes into these energies.", "At a charge of −2, −3 and −4 at least one starting structure didn't settle, or rearranged the whole cell, and is left out. Where Ce has a partly filled d or f shell, its levels are less sure, since r²SCAN misplaces such a shell. Spin–orbit coupling is left out, though it is strong in the f shell of Ce."]}, "run_times": {"this_property": ["Our DFT code, r²SCAN single point (26 atoms, 30 k-points): 17 s on 4 vCPUs (AMD EPYC).", "Our DFT code, HSE06 single point with band energies (26 atoms, 20 k-points, bands at 2 k-points): 90 s on 16 vCPUs (AMD EPYC).", "Our DFT code, r²SCAN single point with band energies (26 atoms, 75 k-points, bands at 4 k-points): 15 s on 16 vCPUs (AMD EPYC).", "Our DFT code, r²SCAN DFPT Γ-point phonons, permittivity and Born charges with their ground state (26 atoms, 30 k-points, further k-points of its own for the field's response): 74 s on 16 vCPUs (AMD EPYC).", "pydefect, finite-size charge corrections, 23 runs: 2 to 4 s each on 4 vCPUs, summing to 53 s.", "Its runs, timed or not, include those on the perfect crystal, and any on an element, but not those behind its hull of competing phases."]}}